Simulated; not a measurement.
{"material": "amorphous Ta₉₃Ti₇ oxide", "nominal_atomic_percent": {"O": 71.14, "Ta": 26.84, "Ti": 2.02}, "how_its_cells_were_made": "The learned potential PET-MAD-S 1.6 cooled 6 melts of about 97 atoms (starting temperature 4000 to 4500 K) at 89 to 99 K/ps, with its pressure corrected to DFT's, to 45% of their starting temperature, and then to 300 K in a few ps. VASP, in r²SCAN+rVV10 without spin, then relaxed each glass's atoms and volume at 0 K. Springs kept the hot anions from pairing. So fast a quench leaves more disorder than a real glass has, and the composition may really crystallise or unmix.", "cell": "Number 3 of 6. One cell's values scatter about the glass's.", "atoms_in_the_cell": {"O": 69, "Ta": 26, "Ti": 2}, "structure": {"method": "A learned potential's quench, last relaxed in r²SCAN+rVV10 by our DFT code.", "cubic_cell_side_angstrom": 11.201, "positions_angstrom": {"O": [[3.25, 7.16, 7.2], [9.02, 3.52, 5.58], [9.59, 10.02, 3.36], [4.61, 8.95, 2.98], [9.31, 5.76, 0.2], [2.31, 1.08, 1.81], [3.31, 7.21, 9.87], [8.09, 10.57, 0.9], [11.2, 3.95, 6.9], [0.57, 7.8, 7.63], [5.59, 7.03, 8.24], [6.82, 2.03, 4.87], [7.2, 5.33, 1.67], [7.72, 9.91, 9.2], [5.15, 5.16, 6.15], [0.29, 3.29, 1.0], [9.96, 7.28, 5.77], [2.43, 3.97, 8.65], [5.12, 9.18, 10.19], [4.13, 2.04, 3.85], [0.72, 10.24, 9.17], [11.08, 5.07, 4.54], [7.44, 0.22, 6.67], [1.3, 1.85, 10.61], [11.14, 11.13, 0.62], [6.06, 0.39, 10.76], [0.82, 10.33, 6.39], [9.86, 5.8, 7.85], [2.76, 4.67, 0.35], [10.16, 3.78, 9.7], [6.7, 2.36, 2.21], [2.23, 7.81, 5.09], [7.19, 5.1, 8.09], [2.26, 8.45, 2.23], [2.28, 2.1, 5.65], [7.12, 3.62, 10.76], [0.78, 5.72, 2.25], [9.79, 8.35, 1.1], [9.9, 7.62, 9.55], [9.84, 1.14, 6.54], [3.2, 6.08, 3.73], [2.66, 10.03, 0.45], [9.03, 2.18, 0.59], [0.95, 5.82, 9.92], [3.08, 9.54, 7.85], [9.37, 3.87, 2.53], [7.21, 8.03, 0.3], [0.3, 2.26, 3.73], [2.45, 4.73, 6.03], [2.18, 3.45, 2.76], [10.11, 0.94, 9.35], [9.2, 6.64, 3.08], [9.63, 9.73, 7.48], [7.54, 2.66, 7.92], [4.8, 4.85, 9.58], [4.0, 2.38, 0.2], [5.5, 7.51, 5.33], [3.17, 0.36, 9.6], [7.43, 8.23, 2.91], [7.85, 9.02, 5.29], [0.04, 8.11, 3.76], [4.83, 0.12, 2.09], [1.05, 1.54, 7.84], [2.43, 10.92, 3.84], [5.14, 2.32, 8.74], [8.0, 5.79, 5.56], [7.94, 7.71, 7.47], [5.68, 9.44, 7.46], [6.02, 10.74, 4.33]], "Ta": [[3.59, 6.11, 5.61], [7.49, 9.67, 7.22], [10.48, 2.24, 10.64], [7.84, 3.53, 1.38], [3.28, 10.22, 2.26], [6.81, 9.83, 10.76], [10.95, 0.15, 7.67], [6.31, 3.78, 9.11], [1.82, 8.74, 6.73], [8.27, 6.89, 1.37], [4.37, 8.33, 8.65], [5.72, 1.25, 3.5], [10.35, 5.77, 9.76], [6.63, 6.3, 6.74], [1.59, 11.08, 10.54], [6.12, 8.85, 4.1], [0.03, 4.02, 2.88], [2.29, 2.84, 0.93], [1.64, 3.23, 7.1], [2.14, 1.67, 3.85], [9.77, 10.12, 1.5], [8.1, 1.99, 6.32], [9.38, 8.17, 4.15], [1.6, 7.12, 3.26], [9.85, 5.14, 5.97], [2.96, 5.37, 9.87]], "Ti": [[4.62, 1.27, 10.12], [9.86, 7.88, 7.75]]}}, "density": {"method": "The volume that VASP's r²SCAN+rVV10 gave after the learned potential's quench.", "known_error": "It was 4% from the measured density (root mean square) in 45 oxide glasses and dense films.", "g_per_cm3": 6.98}, "thermal_conductivity": {"method": "Calculated by the harmonic theory of Allen and Feldman, in r²SCAN+rVV10 without spin, by our plane-wave PAW DFT code. That relaxed the cell's atoms again at its volume, to 0.003 eV/Å, and found its force constants by perturbation theory, at 500 eV and Γ. They were interpolated to 4×4×4 wavevectors, with the long-ranged forces of the Born charges. A mode's diffusivity sums its couplings to the others by the heat flux, and we gave that sum's delta function a Gaussian's standard deviation of 1.1 meV, which is four spacings of the lower half of the modes. The modes have Bose–Einstein statistics, and the structure is frozen at every temperature. Anharmonicity, the long free paths of sound waves, any electrons' heat and a film's interfaces are left out.", "known_error": "It usually reads low, and it failed its check on films. For about 55 bulk oxide glasses at room temperature, it gave a median 0.8 of the measured value, and 0.65 to 1.1 for eight in ten. About a quarter of those were measured as diffusivities, which we multiplied by our own heat capacities. For 19 oxide and nitride films the median was 0.8 too, but that range was 0.5 to 1.6, and it predicted the changes between one laboratory's films no better than assuming none. In–Zn and In–Ga–Zn oxides read 0.45 to 0.75, and no oxide of Hf or Zr could be checked. Other temperatures are nearly unchecked, and the cold values can be much lower still, as Si₃N₄'s was at 100 K.", "at_300_k_w_per_m_k": 0.627, "along_x_y_and_z_at_300_k_w_per_m_k": [0.698, 0.636, 0.546], "by_temperature_w_per_m_k": {"100 K": 0.346, "150 K": 0.454, "200 K": 0.53, "250 K": 0.585, "300 K": 0.627, "400 K": 0.682, "500 K": 0.714, "600 K": 0.735}}, "dielectric_response": {"method": "Perturbation theory in r²SCAN+rVV10 by our DFT code, on a shifted 2×2×2 mesh, with the ions' part from the harmonic modes at Γ. One soft mode can dominate that part in a cell.", "known_error": "These weren't themselves checked against measurements. In 356 oxide cells both constants were a median 2% above those of a method in VASP, whose static constant erred by about 25% against measured oxides. That one was 1.6 to 1.8 times too high for five of nine films with much La or Zr, and only 0.4 to 0.6 of the four highest measured constants, those of Nb₂O₅, SrTa₂O₆, LaLuO₃ and a bismuth borate.", "electronic_dielectric_constant": 4.16, "static_dielectric_constant": 18.6, "mean_born_charges_e": {"O": -2.48, "Ta": 6.2, "Ti": 4.89}}, "run_times": ["r²SCAN+rVV10 relaxation, perturbation theory with a field and Allen–Feldman sums in our DFT code (97 atoms): 535 s on 16 vCPUs (AMD EPYC)."]}